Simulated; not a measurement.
{"formula": "Ca3Mg2In4", "space_group": "C2/m", "property": "electric field gradients and quadrupole couplings", "method": {"name": "r²SCAN", "program": "dft", "known_error": "In our tests on 74 crystals, 83 quadrupole couplings of various elements lay typically 10% from the measured ones, and within 25% four times in five, though small ones can be far off."}, "notes": ["The gradients are for atoms at rest. Vzz is the tensor's principal value of largest size. A coupling is the size of eQVzz/h, for the isotope's tabulated quadrupole moment Q (Stone, IAEA, INDC(NDS)-0833, 2021). A site's number counts its element's sites in the structure's order.", "Spin–orbit coupling is left out, which can move the gradients at and beside In. In our tests it moved some heavy elements' by next to nothing, and Bi's in Bi₂Se₃ by over half."], "caution": "Some of these results are doubtful; see the notes after them.", "structure": {"cell": {"a": 11.42, "b": 5.009, "c": 9.494, "beta": 117.01}, "sites": [["Ca", "2a", 0, 0, 0], ["Ca", "4i", 0.3462, 0, 0.3262], ["Mg", "4i", 0.3513, 0, 0.6791], ["In", "4i", 0.0495, 0, 0.378], ["In", "4i", 0.2504, 0, 0.9144]], "relaxed_in": "r²SCAN", "starting_structure": "a calculated one from the Alexandria database"}, "values": {"sites": {"Ca1": {"Vzz_1e21_V_per_m2": 1.85, "asymmetry": 0.52, "isotope": "43Ca", "quadrupole_coupling_size_MHz": 1.82, "highest_NQR_line_MHz": 0.38}, "Ca2": {"Vzz_1e21_V_per_m2": 0.83, "asymmetry": 0.08, "isotope": "43Ca", "quadrupole_coupling_size_MHz": 0.815, "highest_NQR_line_MHz": 0.174}, "Mg": {"Vzz_1e21_V_per_m2": 2.2, "asymmetry": 0.07, "isotope": "25Mg", "quadrupole_coupling_size_MHz": 10.6, "highest_NQR_line_MHz": 3.17}, "In1": {"Vzz_1e21_V_per_m2": -10.2, "asymmetry": 0.58, "Vzz_axis": "along b", "isotope": "115In", "quadrupole_coupling_size_MHz": 190, "highest_NQR_line_MHz": 30.7}, "In2": {"Vzz_1e21_V_per_m2": 9.18, "asymmetry": 0.7, "Vzz_axis": "towards a neighbouring In", "isotope": "115In", "quadrupole_coupling_size_MHz": 171, "highest_NQR_line_MHz": 27.4}}}, "ground_state": {"method": "r²SCAN", "program": "dft", "energy_above_hull_meV_per_atom": 21, "magnetic_order": "none"}, "notes_on_the_results": {"notes": ["By Löwdin's projections, In1's p orbital along the axis of Vzz holds 1.15 electrons, and the two across it 0.90 each on average; In2's p orbital along the axis of Vzz holds 0.75 electrons, and the two across it 0.91 each on average. These counts move charge from anions to cations, so they compare only between sites with like neighbours, and to about 0.03 electron. In our tests such counts followed large changes of a gradient, but not always those of about 10%.", "At Ca1, Ca2 and Mg, a coarser mesh of k-points may change the gradient by up to a quarter, or by 0.04 × 10²¹ V/m² where it is small."]}, "run_times": {"this_property": ["r²SCAN single point with electric field gradients, 2 runs (9 atoms): 16 s (810 k-points) and 26 s (1,728 k-points) on 16 vCPUs (AMD EPYC).", "r²SCAN single point (9 atoms, 400 k-points): 14 s on 16 vCPUs (AMD EPYC).", "Together these used 15 vCPU-minutes."]}}